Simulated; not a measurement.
{"formula": "Mg6IrPt2", "space_group": "P-3m1", "property": "orbital make-up of the electronic states", "method": {"name": "r²SCAN, with Löwdin's projections of the states", "program": "our DFT code", "known_error": "In our tests on 61 crystals, our DFT code and VASP agreed within 0.05 eV on a centre and 1 point on a share nine times in ten, but another choice of orbitals often changes a share by 10 to 60% of itself, and typically moves a centre by 0.1 eV, or by 0.3 for an early metal's d and 0.7 for a metal's p."}, "notes": ["Our DFT code projects the states on free atoms' orbitals, made orthogonal by Löwdin's method, and our own script averages over energy, so counts and shares are approximate.", "A shell's centre is the mean energy of the middle 80% of its filled states, over all its element's atoms, and its marks are the means around their 10% and 90% points. Its count includes its share of the bonds, so a formally empty shell has one too.", "Energies are from the Fermi level, and states are counted down to −12 eV. A shell may have gaps between its marks, so its centre is a mean and needn't be a level. Weight in a distant band can pull a mark far out, and the centre too.", "Densities of states are of both spins, and are converged to about 5%, except beside narrow peaks and in dips. Those at the Fermi level are averaged over about 0.1 eV, so beside a steep edge they take in its tail.", "These states are calculated without spin–orbit coupling, which would split Ir 5d and Pt 5d."], "caution": "Some of these results are doubtful; see the notes after them.", "values": {"filled_shells": {"Ir 5d": {"electrons_per_atom": 8.8, "centre_eV": -2.24, "lower_mark_eV": -4.1, "upper_mark_eV": -1.3}, "Pt 5d": {"electrons_per_atom": 9.4, "centre_eV": -3.49, "lower_mark_eV": -4.4, "upper_mark_eV": -2.2}}, "states_at_the_fermi_level_per_eV_per_atom": 0.33, "mean_states_per_eV_per_atom_in_ranges_from_the_fermi_level": {"−1.5 to 0 eV": 0.32, "−0.3 to 0 eV": 0.3, "0 to 0.3 eV": 0.35, "0 to 1.5 eV": 0.3}, "shares_at_the_fermi_level_percent": {"Ir 5d": 15, "Pt 5d": 14, "the rest": 71}, "states_at_the_fermi_level_per_eV_per_atom_of_its_element": {"Ir 5d": 0.45, "Pt 5d": 0.21}}, "structure": {"cell": {"a": 4.534, "c": 8.483}, "sites": [["Mg", "2c", 0, 0, 0.299], ["Mg", "2d", "1/3", "2/3", 0.0856], ["Mg", "2d", "1/3", "2/3", 0.4336], ["Ir", "1a", 0, 0, 0], ["Pt", "2d", "1/3", "2/3", 0.7548]], "relaxed_in": "r²SCAN", "starting_structure": "a calculated one from the Alexandria database"}, "ground_state": {"method": "r²SCAN", "program": "our DFT code", "energy_above_hull_meV_per_atom": 82, "magnetic_order": "none"}, "notes_on_the_results": {"notes": ["Within 1.5 eV of the Fermi level the density of states, per eV and atom and averaged over about 0.1 eV, is highest (0.59) at the lower end of that range. Within 1.5 eV of the Fermi level it is lowest (0.21) at −0.40 eV.", "The rest of the states lies in shells that aren't named, such as most elements' outer s, or in no orbital, as between the atoms. At the Fermi level it is so large that the named shells are a poor description. Most metals' empty p shells aren't projected on, so their neighbours' counts and shares take in part of that weight."]}, "run_times": {"this_property": ["Our DFT code, r²SCAN single point with density of states (9 atoms, 405 k-points, 2,312-point k-mesh for the density of states): 11 s on 16 vCPUs (AMD EPYC)."]}}